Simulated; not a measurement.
{"formula": "C18H20N2O6S2", "space_group": "C2", "property": "effective masses", "method": {"name": "r²SCAN+rVV10 without spin–orbit coupling or phonons, as the bare bands' conductivity masses, averaged over each edge's carriers at 300 K", "program": "The DFT code and BoltzTraP2 26.3.1"}, "notes": ["A carrier's mass is the harmonic mean over directions.", "The distance to the next band is the least at one k-point, among the states within 0.1 eV of the edge.", "A density-of-states mass gives the effective density of states at 300 K, and can lie under the conductivity mass where a band isn't parabolic.", "Values are capped at 50 mₑ. A heavier mass is only rough, and the interpolation's noise can make it far too light.", "Coordinates of k are in the reciprocal axes of the conventional cell.", "The remaining notes are on the crystal's structure and ground state.", "In a crystal of molecules, the gap in r²SCAN+rVV10 was typically 35 to 45% narrower than by G₀W₀ in our tests."], "values": {"electron_mass_mₑ": 7.3, "electron_masses_by_direction_mₑ": {"along c": 2.7, "normal to the bc plane": 37, "along b": "over 50"}, "electron_density_of_states_mass_mₑ": 9.6, "effective_density_of_conduction_states_at_300_K_per_cm3": 7.5e+20, "conduction_bottom_at": "zone-boundary point k = (1, 0, −0.5)", "distance_to_the_next_conduction_band_eV": 0.14, "hole_mass_mₑ": 31, "hole_masses_by_direction_mₑ": {"at 8° from c": 14, "at 8° from the normal to the bc plane": "over 50", "along b": "over 50"}, "hole_density_of_states_mass_mₑ": 12, "effective_density_of_valence_states_at_300_K_per_cm3": 1.1e+21, "valence_top_at": "zone-boundary point k = (0, 0, 0.5)", "distance_to_the_next_valence_band_eV": 0.53}, "structure": {"cell": {"a": 16.733, "b": 7.613, "c": 7.427, "beta": 107.44}, "sites": [["C", "4c", 0.037, 0.0212, 0.3494], ["C", "4c", 0.0502, 0.9505, 0.6738], ["C", "4c", 0.1175, 0.9848, 0.8596], ["C", "4c", 0.1578, 0.522, 0.1835], ["C", "4c", 0.175, 0.0547, 0.6085], ["C", "4c", 0.1789, 0.5, 0.3701], ["C", "4c", 0.1967, 0.9634, 0.8006], ["C", "4c", 0.22, 0.5318, 0.0739], ["C", "4c", 0.2327, 0.9844, 0.5018], ["H", "4c", 0.0922, 0.5325, 0.1016], ["H", "4c", 0.11, 0.1193, 0.9042], ["H", "4c", 0.1128, 0.896, 0.9712], ["H", "4c", 0.1307, 0.4963, 0.4409], ["H", "4c", 0.1673, 0.0911, 0.2661], ["H", "4c", 0.1828, 0.1974, 0.6256], ["H", "4c", 0.2053, 0.8237, 0.7756], ["H", "4c", 0.2159, 0.4812, 0.8147], ["H", "4c", 0.2166, 0.8455, 0.468], ["H", "4c", 0.2279, 0.6696, 0.0382], ["O", "4c", 0.0607, 0.0713, 0.2167], ["O", "4c", 0.1899, 0.4317, 0.9052], ["O", "4c", 0.2277, 0.0786, 0.3322], ["N", "4c", 0.085, 1.0153, 0.5315], ["S", "4c", 0.0289, 0.7043, 0.6445]], "relaxed_in": "r²SCAN+rVV10", "starting_structure": "a measured one from the Crystallography Open Database"}, "ground_state": {"method": "r²SCAN+rVV10", "program": "dft", "energy_above_hull_meV_per_atom": 233, "magnetic_order": "none"}, "notes_on_the_results": {"notes": ["Electrons, whose edge lies at the zone-boundary point k = (1, 0, −0.5): 2.71 mₑ along c, 36.8 normal to the bc plane and 63 along b, with a harmonic mean of 7.29. Their density-of-states mass, with all bands and valleys, is 9.60 mₑ. At the edge's own wavevector, the next band lies 0.43 eV higher. Among the states within 0.1 eV of the edge, that vertical distance falls to about 0.14 eV.", "Holes, whose edge lies at the zone-boundary point k = (0, 0, 0.5): 13.6 mₑ at 8° from c, 76 at 8° from the normal to the bc plane and 110 along b, with a harmonic mean of 31.3. Their density-of-states mass, with all bands and valleys, is 12.5 mₑ. At the edge's own wavevector, the next band lies 0.80 eV lower. Among the states within 0.1 eV of the edge, that vertical distance falls to about 0.53 eV.", "The remaining notes are on the crystal's structure and ground state.", "Its volume ends 8% smaller and its cell's b ends 7% shorter than in the measured structure from which it began. The calculation leaves out thermal and zero-point expansion."], "on_the_method": {"known_error": "We have no test on crystals of molecules or on bands as narrow as its electrons' and holes', whose masses depend strongly on the functional, and whose real carriers often hop as small polarons."}}, "run_times": {"this_property": ["r²SCAN+rVV10 single point with band energies, 5 runs (48 atoms, 24 k-points): from 8 s (bands at 1 k-point) to 69 s (bands at 320 k-points) on 16 vCPUs (AMD EPYC), summing to 3.6 min.", "BoltzTraP2, band interpolation and Boltzmann transport (48 atoms, 3 bands, 236 irreducible k-points): 3 s on 4 vCPUs (AMD EPYC).", "Together these used 58 vCPU-minutes."]}}